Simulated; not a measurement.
{"molecule": "Ir(EtCp)(cod)", "what": "How (1,5-cyclooctadiene)(ethylcyclopentadienyl)iridium ionises, takes up an electron and breaks into ions, in the gas", "formula": "C15H21Ir", "ligands": {"EtCp": "ethylcyclopentadienyl", "cod": "1,5-cyclooctadiene"}, "about": "Each species is calculated as one molecule in vacuum, in its lowest form found. Molecules are chosen to fill series, and some have never been made.", "series": ["The ions of Ir(cod)X, in the gas", "The ions of Ir(EtCp)L (L neutral), in the gas", "Ions by the loss of X from Ir(cod)X, in the gas", "Ions by the loss of EtCp from Ir(EtCp)L (L neutral), in the gas", "Ions by the loss of cod from Ir(cod)X, in the gas", "Ions by the loss of L from Ir(EtCp)L (L neutral), in the gas"], "method": {"program": "PySCF 2.15.1, with density fitting. Our own code converges most of its orbitals, by direct minimisation, moves the atoms, and does some of its sums in a faster order.", "structures": "Relaxed in ωB97X-D3(BJ) and def2-TZVP (def2-SVP on C and H past 12 atoms), with core potentials beyond Kr, and with diffuse s and p functions for an anion. Differences of its forces gave the harmonic vibrations. Hirshfeld's charges and spins rest on spherical, spin-restricted Hartree–Fock atoms in their ground configurations, with fractional fillings.", "search": "A neutral's shapes, conformers and spins were searched with the learned potential OrbMol-v2, and then with DFT. Each ion was relaxed in its likely spins, first in def2-SVP, from the neutral's structure, from forms that the potential proposed and, with up to 8 atoms, from stretched and bent ones. It's the lowest form that any start reached, even if its bonds changed. Other isomers weren't searched for, and may lie lower.", "energies": "Differences of single points on those structures, with all electrons and scalar relativity (X2C), in x2c-TZVPPall with diffuse s, p and d functions (on H, x2c-TZVPall with a diffuse s). Each electronic state is the lowest found in ωB97X-D3(BJ), and the other methods start from it. Open shells are unrestricted, and so is a singlet where that was found to lower it. The main method is ωB97M-V, whose VV10 term is added after convergence, and B2GP-PLYP is a double hybrid. Each species has the spin that is lowest in ωB97M-V, unless all three other functionals put another lower. PBE0, and r²SCAN more so, tend to spread a hole or an extra electron too widely, which makes such ions too stable. An anion counts only if it holds its electron, in ωB97M-V and at its own structure, since the energy of one that doesn't depends on the basis.", "shared_terms": "Every method's value includes the same spin–orbit shift, from two-component X2C with Boettger's screening, in a split-valence basis, with 30% exact and 70% non-collinear Slater exchange, whose spin part is scaled where a transition metal's spin would otherwise change. In tests that scaling itself lowered a state by up to 0.14 eV (2% of an ionisation energy), and which states had it isn't recorded. The shift can also miss much of a degenerate level's lowering, which matters most in small radicals of heavy metals. Adiabatic values and thresholds are for 0 K, with the same unscaled zero-point energies. Vertical ones have none. An affinity is positive where the anion lies below the neutral.", "neutrals_whose_search_was_refined_in_PBE0-D3(BJ)_in_dft": ["Ir(EtCp)(cod)", "Ir(cod)", "EtCp", "Ir(EtCp)", "cod"]}, "checks_against_measurements": ["On 24 measured vertical ionisation energies of transition metals' compounds (d⁰ and d¹⁰ halides and oxides, metallocenes and two carbonyls), ωB97M-V is off by a mean of 0.22 eV (2.3%), which passes the limit of 5% that was set beforehand, as do its trends. It had no case like this one, so this counts as unchecked.", "On 23 measured adiabatic ionisation energies of transition metals' compounds (small oxides, carbonyls, Cp compounds and three monofluorides), ωB97M-V is off by a mean of 0.22 eV (2.9%), which passes the limit of 5% that was set beforehand, as do its trends. It had no case like this one, so this counts as unchecked.", "On 36 measured adiabatic electron affinities of transition metals' compounds (mostly oxides and carbonyls, with only two halides), ωB97M-V is off by a mean of 0.20 eV (9.8%), which passes the limit of 12% that was set beforehand, as do its trends. It had no case like this one, so this counts as unchecked.", "On 14 measured vertical detachment energies (two thirds of them of metal halides' closed-shell anions), ωB97M-V is off by a mean of 0.13 eV (2.7%), but that is too few to judge. It gave no value for 1 more. Its mean signed error is -2.0%, and its largest is 0.22 eV. Its differences between related molecules are 17% off, and 5 of the 5 that are clearly not zero have the right sign. The other methods' mean errors are PBE0-D3(BJ) 11.1% on 14, r²SCAN-D4 15.0% on 14, B2GP-PLYP-D3(BJ) 5.4% on 14, CCSD(T) 1.2% on 14.", "On 16 measured thresholds of dissociative ionisation (of halomethanes, three hydrides and three carbonyls), ωB97M-V is off by a mean of 0.25 eV (2.1%), which passes the limit of 3% that was set beforehand, as do its trends. It had no case like this one, so this counts as unchecked.", "Vertical affinities and the other thresholds have no check of their own."], "check_of_the_search": "120 of these molecules, of up to 25 atoms, were drawn at random and calculated again from other starts, with twice the search. Of 63 main-group ones, 59 kept their ionisation energies and adiabatic affinity within 0.05 eV (about 0.5% of an ionisation energy), and in 1 a value changed by over 0.2 eV or only one search found the ion. Of 57 with a transition metal, 54 kept their ionisation energies and adiabatic affinity within 0.05 eV (about 0.5% of an ionisation energy), and in none a value changed by over 0.2 eV or only one search found the ion.", "check_in_a_second_code": "Psi4 1.11 repeated ωB97M-V's single points for 56 small molecules drawn at random, from its own first guess and with no search for the electronic state. Of 99 adiabatic ionisation energies and affinities, 88 agree within 0.02 eV (about 0.2% of an ionisation energy, or 1% of an affinity), and 9 differ by over 0.1 eV. In 8 of those Psi4's total energies are the higher, as they would be if it stopped in a higher state. The median difference is 0.3 meV. ", "doubts": ["Some of these results are doubtful; see the notes after them."], "ionisation": {"vertical_ionisation_energy": {"eV": {"ωB97M-V": 7.07, "PBE0-D3(BJ)": 6.91, "r²SCAN-D4": 6.84, "B2GP-PLYP-D3(BJ)": 7.02}, "agreement": "They agree on its sign, and span 0.23 eV (3% of ωB97M-V's).", "of_which_eV": {"spin–orbit": -0.06}}, "adiabatic_ionisation_energy": {"eV": {"ωB97M-V": 6.56, "PBE0-D3(BJ)": 6.51, "r²SCAN-D4": 6.47, "B2GP-PLYP-D3(BJ)": 6.63}, "agreement": "They agree on its sign, and span 0.16 eV (2% of ωB97M-V's).", "of_which_eV": {"zero-point": 0.02, "spin–orbit": -0.04}}, "the_ion's_relaxation_from_the_neutral's_structure_in_ωB97M-V_eV": -0.54, "the_orbital_that_is_emptied_in_ωB97M-V": {"percent_on": {"C 2p": 71, "Ir 5d": 20, "H 1s": 5}, "rms_radius_Å": 2.3, "without_that_electron_it_is_a": "doublet"}}, "attachment": {"adiabatic_electron_affinity": {"eV": {"ωB97M-V": -0.79, "PBE0-D3(BJ)": -0.73, "r²SCAN-D4": -0.53, "B2GP-PLYP-D3(BJ)": -0.73}, "agreement": "They agree on its sign, and span 0.26 eV (33% of ωB97M-V's).", "of_which_eV": {"zero-point": 0.18, "spin–orbit": 0.0}}, "anion's_vertical_detachment_energy": {"eV": {"ωB97M-V": 0.38, "PBE0-D3(BJ)": 0.34, "r²SCAN-D4": 0.37, "B2GP-PLYP-D3(BJ)": 0.31}, "agreement": "They agree on its sign, and span 0.07 eV (18% of ωB97M-V's).", "of_which_eV": {"spin–orbit": 0.01}}, "the_extra_electron's_orbital_in_the_relaxed_anion_in_ωB97M-V": {"percent_on": {"C 2p": 44, "Ir 5d": 39, "Ir 6s": 6, "beyond the free atoms' filled and partly filled shells": 6}, "rms_radius_Å": 2.2, "without_that_electron_it_is_a": "singlet"}, "notes": ["At the neutral's structure, Ir(EtCp)(cod)⁻ isn't bound in these calculations, so no vertical affinity is given.", "In ωB97M-V the anion lies above the neutral and a free electron, so it's at best metastable."]}, "breaking": {"a_threshold_is": "The least energy that an electron has to bring, for two parts at rest in their lowest forms. An ion can appear later than that, since no barrier or rate of breaking is calculated, and attachment happens only at the molecule's resonances, which aren't calculated either. A negative threshold means that the step gives out energy. To break a bond into neutrals or an ion pair, an electron usually has to excite the molecule first, which can take several eV more than the energy given. Only the breaks that are listed were calculated, and another, such as one within a ligand or the loss of H2 or HX, may need less.", "breaks": [{"parts": [{"species": "Ir(cod)", "name": "(1,5-cyclooctadiene)iridium", "spins": {"Ir(cod)": "doublet", "Ir(cod)⁺": "singlet", "Ir(cod)⁻": "triplet"}, "in_ωB97M-V_eV": {"adiabatic ionisation energy": 5.85, "adiabatic electron affinity": 0.38}}, {"species": "EtCp", "name": "ethylcyclopentadienyl radical", "spins": {"EtCp": "doublet", "EtCp⁺": "triplet", "EtCp⁻": "singlet"}, "in_ωB97M-V_eV": {"adiabatic ionisation energy": 7.92, "adiabatic electron affinity": 1.67}}], "thresholds": [{"bond dissociation energy at 0 K": "Ir(EtCp)(cod) → Ir(cod) + EtCp", "eV": {"ωB97M-V": 5.12, "PBE0-D3(BJ)": 4.96, "r²SCAN-D4": 4.79, "B2GP-PLYP-D3(BJ)": 5.3}, "agreement": "They agree on its sign, and span 0.51 eV (10% of ωB97M-V's).", "of_which_eV": {"zero-point": -0.21, "spin–orbit": 0.06}}, {"dissociative ionisation": "e⁻ + Ir(EtCp)(cod) → Ir(cod)⁺ + EtCp + 2 e⁻", "eV": {"ωB97M-V": 10.96, "PBE0-D3(BJ)": 10.76, "r²SCAN-D4": 10.6, "B2GP-PLYP-D3(BJ)": 11.08}, "agreement": "They agree on its sign, and span 0.48 eV (4% of ωB97M-V's).", "of_which_eV": {"zero-point": -0.14, "spin–orbit": 0.08}, "dissociation_energy_of_Ir(EtCp)(cod)⁺_into_these_in_ωB97M-V_eV": 4.4}, {"dissociative ionisation": "e⁻ + Ir(EtCp)(cod) → Ir(cod) + EtCp⁺ + 2 e⁻", "eV": {"ωB97M-V": 13.04, "PBE0-D3(BJ)": 12.78, "r²SCAN-D4": 12.55, "B2GP-PLYP-D3(BJ)": 13.11}, "agreement": "They agree on its sign, and span 0.56 eV (4% of ωB97M-V's).", "of_which_eV": {"zero-point": -0.19, "spin–orbit": 0.06}, "dissociation_energy_of_Ir(EtCp)(cod)⁺_into_these_in_ωB97M-V_eV": 6.48}, {"dissociative attachment": "e⁻ + Ir(EtCp)(cod) → Ir(cod)⁻ + EtCp", "eV": {"ωB97M-V": 4.74, "PBE0-D3(BJ)": 4.54, "r²SCAN-D4": 4.23, "B2GP-PLYP-D3(BJ)": 4.87}, "agreement": "They agree on its sign, and span 0.64 eV (14% of ωB97M-V's).", "of_which_eV": {"zero-point": -0.25, "spin–orbit": 0.04}, "dissociation_energy_of_Ir(EtCp)(cod)⁻_into_these_in_ωB97M-V_eV": 3.95}, {"dissociative attachment": "e⁻ + Ir(EtCp)(cod) → Ir(cod) + EtCp⁻", "eV": {"ωB97M-V": 3.45, "PBE0-D3(BJ)": 3.35, "r²SCAN-D4": 3.21, "B2GP-PLYP-D3(BJ)": 3.57}, "agreement": "They agree on its sign, and span 0.36 eV (10% of ωB97M-V's).", "of_which_eV": {"zero-point": -0.23, "spin–orbit": 0.06}, "dissociation_energy_of_Ir(EtCp)(cod)⁻_into_these_in_ωB97M-V_eV": 2.66}, {"ion pair": "e⁻ + Ir(EtCp)(cod) → Ir(cod)⁺ + EtCp⁻ + e⁻", "eV": {"ωB97M-V": 9.3, "PBE0-D3(BJ)": 9.14, "r²SCAN-D4": 9.02, "B2GP-PLYP-D3(BJ)": 9.35}, "agreement": "They agree on its sign, and span 0.33 eV (4% of ωB97M-V's).", "of_which_eV": {"zero-point": -0.16, "spin–orbit": 0.08}}]}, {"parts": [{"species": "Ir(EtCp)", "name": "(ethylcyclopentadienyl)iridium", "spins": {"Ir(EtCp)": "triplet", "Ir(EtCp)⁺": "doublet", "Ir(EtCp)⁻": "quartet"}, "in_ωB97M-V_eV": {"adiabatic ionisation energy": 6.19, "adiabatic electron affinity": 1.07}}, {"species": "cod", "name": "1,5-cyclooctadiene", "spins": {"cod": "singlet", "cod⁺": "doublet"}, "in_ωB97M-V_eV": {"adiabatic ionisation energy": 8.54}, "notes": ["No form of cod⁻ was found that holds its electron and lies less than 1 eV above cod, in ωB97X-D3(BJ) and without zero-point energy."]}], "thresholds": [{"bond dissociation energy at 0 K": "Ir(EtCp)(cod) → Ir(EtCp) + cod", "eV": {"ωB97M-V": 5.2, "PBE0-D3(BJ)": 5.34, "r²SCAN-D4": 5.26, "B2GP-PLYP-D3(BJ)": 5.67}, "agreement": "They agree on its sign, and span 0.47 eV (9% of ωB97M-V's).", "of_which_eV": {"zero-point": -0.14, "spin–orbit": -0.03}}, {"dissociative ionisation": "e⁻ + Ir(EtCp)(cod) → Ir(EtCp)⁺ + cod + 2 e⁻", "eV": {"ωB97M-V": 11.39, "PBE0-D3(BJ)": 11.57, "r²SCAN-D4": 11.64, "B2GP-PLYP-D3(BJ)": 11.82}, "agreement": "They agree on its sign, and span 0.43 eV (4% of ωB97M-V's).", "of_which_eV": {"zero-point": -0.12, "spin–orbit": -0.01}, "dissociation_energy_of_Ir(EtCp)(cod)⁺_into_these_in_ωB97M-V_eV": 4.83}, {"dissociative ionisation": "e⁻ + Ir(EtCp)(cod) → Ir(EtCp) + cod⁺ + 2 e⁻", "eV": {"ωB97M-V": 13.74, "PBE0-D3(BJ)": 13.68, "r²SCAN-D4": 13.51, "B2GP-PLYP-D3(BJ)": 14.19}, "agreement": "They agree on its sign, and span 0.68 eV (5% of ωB97M-V's).", "of_which_eV": {"zero-point": -0.2, "spin–orbit": -0.03}, "dissociation_energy_of_Ir(EtCp)(cod)⁺_into_these_in_ωB97M-V_eV": 7.17}, {"dissociative attachment": "e⁻ + Ir(EtCp)(cod) → Ir(EtCp)⁻ + cod", "eV": {"ωB97M-V": 4.13, "PBE0-D3(BJ)": 4.28, "r²SCAN-D4": 4.1, "B2GP-PLYP-D3(BJ)": 4.59}, "agreement": "They agree on its sign, and span 0.49 eV (12% of ωB97M-V's).", "of_which_eV": {"zero-point": -0.17, "spin–orbit": 0.04}, "dissociation_energy_of_Ir(EtCp)(cod)⁻_into_these_in_ωB97M-V_eV": 3.34}, {"ion pair": "e⁻ + Ir(EtCp)(cod) → Ir(EtCp)⁻ + cod⁺ + e⁻", "eV": {"ωB97M-V": 12.67, "PBE0-D3(BJ)": 12.61, "r²SCAN-D4": 12.35, "B2GP-PLYP-D3(BJ)": 13.11}, "agreement": "They agree on its sign, and span 0.76 eV (6% of ωB97M-V's).", "of_which_eV": {"zero-point": -0.23, "spin–orbit": 0.04}}]}], "notes": ["In ωB97M-V the lowest dissociative ionisation here is e⁻ + Ir(EtCp)(cod) → Ir(cod)⁺ + EtCp + 2 e⁻, at 10.96 eV. It's the lowest in the other methods too.", "In ωB97M-V the lowest dissociative attachment here is e⁻ + Ir(EtCp)(cod) → Ir(cod) + EtCp⁻, at 3.45 eV. It's the lowest in the other methods too."]}, "structures": [{"species": "Ir(EtCp)(cod)", "spin": "singlet", "in_ωB97X-D3(BJ)": {"parts": [{"part": "Ir", "count": 1, "Hirshfeld_charge_e": 0.19}, {"part": "EtCp", "count": 1, "distances_Å": {"Ir–C": [2.21, 2.216, 2.236, 2.272, 2.287]}, "Hirshfeld_charge_e": 0.01}, {"part": "cod", "count": 1, "distances_Å": {"Ir–C": [2.092, 2.095, 2.101, 2.103]}, "Hirshfeld_charge_e": -0.2}], "angles_degrees": {"EtCp–Ir–cod": [179]}, "zero_point_energy_eV": 8.908, "atoms_Å": "Ir 0.000 0.000 0.000; C -1.629 -0.256 1.481; C -1.298 1.146 1.493; C -2.233 2.269 1.132; C -1.540 3.476 0.502; C 0.059 1.248 1.897; C 0.567 -0.079 2.135; C -0.498 -1.014 1.930; H -2.609 -0.660 1.224; H -2.777 2.582 2.041; H -2.997 1.874 0.443; H -0.983 3.172 -0.398; H -2.272 4.248 0.220; H -0.824 3.938 1.200; H 0.632 2.170 1.987; H 1.573 -0.319 2.478; H -0.458 -2.090 2.089; C 1.448 1.525 -2.198; C 0.129 1.121 -2.872; C -0.840 0.509 -1.858; C -0.928 -0.914 -1.637; C -0.050 -1.934 -2.344; C 1.438 -1.578 -2.225; C 1.709 -0.762 -0.960; C 1.731 0.679 -0.966; H 2.296 1.486 -2.908; H 1.374 2.573 -1.863; H -0.338 2.002 -3.339; H 0.305 0.410 -3.695; H -1.776 1.069 -1.729; H -1.923 -1.299 -1.379; H -0.356 -2.055 -3.400; H -0.227 -2.907 -1.856; H 2.043 -2.498 -2.202; H 1.784 -1.019 -3.109; H 2.381 -1.247 -0.242; H 2.424 1.151 -0.258"}}, {"species": "Ir(EtCp)(cod)⁺", "spin": "doublet", "⟨S²⟩_in_ωB97M-V": 0.75, "starts_relaxed": {"by the learned potential": 34, "by DFT": 3}, "in_ωB97X-D3(BJ)": {"parts": [{"part": "Ir", "count": 1, "Hirshfeld_charge_e": 0.28, "Hirshfeld_spin": 0.48}, {"part": "EtCp", "count": 1, "distances_Å": {"Ir–C": [2.191, 2.196, 2.233, 2.238, 2.239]}, "Hirshfeld_charge_e": 0.38, "Hirshfeld_spin": 0.28}, {"part": "cod", "count": 1, "distances_Å": {"Ir–C": [2.162, 2.178, 2.187, 2.194]}, "Hirshfeld_charge_e": 0.34, "Hirshfeld_spin": 0.24}], "angles_degrees": {"EtCp–Ir–cod": [164]}, "zero_point_energy_eV": 8.924, "atoms_Å": "Ir 0.000 0.000 0.000; C -1.398 0.384 1.644; C -0.083 0.759 2.098; C 0.364 2.134 2.502; C -0.033 3.230 1.511; C 0.736 -0.418 2.027; C -0.090 -1.527 1.634; C -1.403 -1.034 1.406; H -2.265 1.040 1.582; H 1.456 2.122 2.642; H -0.073 2.346 3.493; H -1.124 3.279 1.373; H 0.301 4.214 1.869; H 0.428 3.052 0.525; H 1.789 -0.472 2.301; H 0.234 -2.561 1.520; H -2.259 -1.626 1.083; C 1.716 1.207 -2.168; C 0.306 1.343 -2.770; C -0.790 0.979 -1.778; C -1.376 -0.296 -1.674; C -0.955 -1.520 -2.460; C 0.571 -1.688 -2.553; C 1.294 -1.203 -1.302; C 1.831 0.092 -1.147; H 2.467 1.056 -2.964; H 1.991 2.146 -1.664; H 0.151 2.383 -3.092; H 0.199 0.730 -3.676; H -1.390 1.815 -1.400; H -2.390 -0.339 -1.261; H -1.408 -1.483 -3.466; H -1.389 -2.399 -1.961; H 0.807 -2.751 -2.704; H 0.975 -1.163 -3.429; H 1.731 -1.986 -0.675; H 2.661 0.197 -0.439"}}, {"species": "Ir(EtCp)(cod)⁻", "spin": "doublet", "⟨S²⟩_in_ωB97M-V": 0.76, "starts_relaxed": {"by the learned potential": 30, "by DFT": 3}, "in_ωB97X-D3(BJ)": {"parts": [{"part": "Ir", "count": 1, "Hirshfeld_charge_e": 0.18, "Hirshfeld_spin": 0.57}, {"part": "EtCp", "count": 1, "distances_Å": {"Ir–C": [2.138, 2.363, 2.366, 2.862, 2.863]}, "Hirshfeld_charge_e": -0.55, "Hirshfeld_spin": 0.26}, {"part": "cod", "count": 1, "distances_Å": {"Ir–C": [2.095, 2.098, 2.121, 2.132]}, "Hirshfeld_charge_e": -0.63, "Hirshfeld_spin": 0.17}], "angles_degrees": {"EtCp–Ir–cod": [176]}, "zero_point_energy_eV": 8.729, "atoms_Å": "Ir 0.000 0.000 0.000; C -1.771 -0.195 2.241; C -1.505 1.168 2.136; C -2.523 2.270 2.023; C -2.749 2.734 0.577; C -0.081 1.334 1.949; C 0.541 0.034 2.069; C -0.533 -0.927 2.110; H -2.769 -0.642 2.274; H -2.210 3.137 2.635; H -3.480 1.919 2.449; H -3.084 1.890 -0.047; H -3.504 3.540 0.520; H -1.808 3.098 0.136; H 0.442 2.292 1.978; H 1.596 -0.163 2.276; H -0.413 -1.999 2.283; C 1.941 1.168 -2.021; C 0.619 1.066 -2.809; C -0.557 0.686 -1.903; C -0.970 -0.692 -1.723; C -0.248 -1.867 -2.374; C 1.273 -1.849 -2.109; C 1.623 -1.120 -0.810; C 1.951 0.283 -0.782; H 2.808 0.959 -2.684; H 2.064 2.209 -1.673; H 0.411 2.033 -3.301; H 0.716 0.336 -3.632; H -1.362 1.435 -1.886; H -2.049 -0.866 -1.596; H -0.451 -1.923 -3.465; H -0.672 -2.787 -1.935; H 1.649 -2.887 -2.063; H 1.806 -1.384 -2.958; H 2.109 -1.749 -0.051; H 2.676 0.604 -0.020"}}], "notes_on_the_results": {"doubts": ["The methods disagree on the spin of EtCp⁺: the singlet is lower in ωB97M-V, by up to 0.08 eV. The relaxed EtCp⁺ is taken as the triplet in every method."]}, "run_times": ["ωB97X-D3(BJ) relaxations of a neutral species, with its vibrations, and its single points in four functionals and with spin–orbit coupling, and its ions at that structure, its Hartree–Fock orbitals and its dipole in small fields, in PySCF (37 atoms): 3,195 s on 32 vCPUs (AMD EPYC).", "search over the ions' shapes, conformers and spins, with the learned potential OrbMol-v2, 5 runs (16 to 37 atoms): 44 to 785 s each on 4 vCPUs (AMD EPYC, Intel Xeon).", "ωB97X-D3(BJ) relaxations of a cation, with its vibrations, and its single points in four functionals and with spin–orbit coupling, in PySCF (37 atoms): 4,728 s on 32 vCPUs (AMD EPYC).", "ωB97X-D3(BJ) relaxations of an anion, with its vibrations, and its single points in four functionals and with spin–orbit coupling, in PySCF (37 atoms): 8,310 s on 32 vCPUs (AMD EPYC).", "ωB97X-D3(BJ) relaxations of a neutral species, with its vibrations, and its single points in four functionals and with spin–orbit coupling, and its ions at that structure, its Hartree–Fock orbitals and its dipole in small fields, in PySCF (21 atoms): 1,624 s on 16 vCPUs (AMD EPYC).", "ωB97X-D3(BJ) relaxations of a cation, with its vibrations, and its single points in four functionals and with spin–orbit coupling, in PySCF (21 atoms): 530 s on 16 vCPUs (AMD EPYC).", "ωB97X-D3(BJ) relaxations of an anion, with its vibrations, and its single points in four functionals and with spin–orbit coupling, in PySCF (21 atoms): 1,648 s on 16 vCPUs (AMD EPYC).", "ωB97X-D3(BJ) relaxations of a neutral species, with its vibrations, and its single points in four functionals and with spin–orbit coupling, and its ions at that structure, its Hartree–Fock orbitals and its dipole in small fields, in PySCF, 3 runs (16 to 20 atoms): 596 to 2,580 s each on 8 vCPUs (AMD EPYC).", "ωB97X-D3(BJ) relaxations of a cation, with its vibrations, and its single points in four functionals and with spin–orbit coupling, in PySCF, 3 runs (16 to 20 atoms): 622 to 2,221 s each on 8 vCPUs (AMD EPYC).", "ωB97X-D3(BJ) relaxations of an anion, with its vibrations, and its single points in four functionals and with spin–orbit coupling, in PySCF, 2 runs (16 to 17 atoms): 391 to 3,047 s each on 8 vCPUs (AMD EPYC, Intel Xeon).", "ωB97X-D3(BJ) relaxations of an anion, in PySCF (20 atoms): 167 s on 8 vCPUs (AMD EPYC)."]}